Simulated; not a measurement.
{"formula": "NaCa2TcO5", "space_group": "Immm", "property": "magnetic ground state among collinear orders", "method": {"name": "r²SCAN", "program": "dft", "known_error": "On oxides and halides that come out as metals without a U in our tests, it told rightly whether a magnet has a net moment or is an antiferromagnet in 25 of 44, and gave moments to 32 of 38 that have no magnetic order. Its competing phases and elements may have used any of our builds. Put on one zero, their energies agreed within 0.13 meV per atom in nine of ten, but about one magnetic run in fifty ended in another state."}, "notes": ["The moments are spins alone, and a site's is that within a sphere whose radius is about 0.4 of its atom's shortest bond. That holds only a third to three quarters of a 4d or 5d ion's spin.", "A label such as O2 counts that element's sites, in the structure's order.", "Without a U, r²SCAN can turn an insulating oxide or halide with moments into a metal.", "r²SCAN can give a metal moments that are too large, or that the real one lacks, and can choose the wrong order."], "caution": "Some of these results are doubtful; see the notes after them.", "structure": {"cell": {"a": 3.78, "b": 5.782, "c": 10.996}, "sites": [["Na", "2a", 0, 0, 0], ["Ca", "4j", 0.5, 0, 0.2799], ["Tc", "2c", 0.5, 0.5, 0], ["O", "2d", 0.5, 0, 0.5], ["O", "8l", 0, 0.229, 0.3676]], "relaxed_in": "r²SCAN", "starting_structure": "a calculated one from the Alexandria database"}, "values": {"magnetic_order": "antiferromagnetic", "kind_of_order_is_decided_in_this_method": false, "net_moment_μB_per_formula_unit": 0.0, "site_moments_μB": {"Tc": [1.0, -1.0], "O2": [0.08, -0.08]}, "list_of_orders": [{"order": "the ground state's order (spins opposed in none of the Tc–Tc pairs at 3.78 Å, none at 5.78 Å and all at 6.49 Å)", "energy_meV_per_magnetic_atom": -1.4}, {"order": "spins opposed in none of the Tc–Tc pairs at 3.78 Å, none at 5.78 Å and half at 6.49 Å", "energy_meV_per_magnetic_atom": -0.8}, {"order": "parallel spins", "energy_meV_per_magnetic_atom": 0}, {"order": "spins opposed in none of the Tc–Tc pairs at 3.78 Å, all at 5.78 Å and half at 6.49 Å", "energy_meV_per_magnetic_atom": 14.7}, {"order": "spins opposed in all of the Tc–Tc pairs at 3.78 Å, all at 5.78 Å and half at 6.49 Å", "energy_meV_per_magnetic_atom": 85}]}, "ground_state": {"method": "r²SCAN", "program": "dft", "energy_above_hull_meV_per_atom": 75}, "notes_on_the_results": {"notes": ["By their coarse meshes of k-points, the list's energies can be several meV off.", "The magnetic order is undecided, since the lowest states are too close to rank with confidence. One of them has a net moment of 2.0 μB per formula unit, and the values are for another. Spins are parallel out to 5.78 Å, and opposed in all of the Tc–Tc pairs at 6.49 Å and in none at 6.91 Å. The spins form alternating (001) layers, 5.5 Å apart. The pairs that O bridges at over 140° are Tc–O–Tc at 3.78 Å (180°), all parallel.", "This is the lowest state found from eight collinear starts. The list's distances and energies, per Tc, are from rougher runs with fewer k-points, on the structure relaxed from parallel spins. With the full k-points, and relaxed only where that promised a gain, this state lies 2.7 meV per Tc below parallel spins. Relaxing this order promised next to no gain, so its structure is the one to which the parallel start relaxed. The list leaves out further states, from +64 up."]}}